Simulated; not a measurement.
{"material": "A free film of rutile (P4₂/mnm) SnO2 with (110) faces, 4 layers of cations thick, in a 2×1 cell, at its crystal's own lattice, with 1 × (O replaced by 2 F) on each face of the cell", "series": ["A free film of rutile (P4₂/mnm) SnO2 with (110) faces, 4 layers of cations thick, in a 2×1 cell, at its crystal's own lattice, with both faces ended alike. What changes is the ending.", "A free film of a compound in the phase rutile (P4₂/mnm) with (110) faces, 4 layers of cations thick, in a 2×1 cell, at its crystal's own lattice, with 1 × (O replaced by 2 F) on each face of the cell. What changes is the compound.", "A free film of rutile (P4₂/mnm) SnO2 with (110) faces, 4 layers of cations thick, in a 2×1 cell, at its crystal's own lattice, with n × (O replaced by 2 F) on each face of the cell. What changes is the number n."], "method": "Plane-wave PAW DFT in VASP 6.6.1, with static nuclei and a 600 eV cutoff, on a neutral periodic film of Sn16O30F4 with 14 Å of vacuum and a dipole correction. It was cut from the crystal's r²SCAN+rVV10 structure (indexed on a cell of 4.748, 4.748 and 3.201 Å at 90.0°, 90.0° and 90.0°), with a face of 6.401 × 6.715 Å at 90.0°. Energies are on a 2×2 k-mesh that is shifted off Γ. Levels are on a 3×4 one with Γ, which can miss a band's edge, and so are HSE06's energies, as differences from r²SCAN+rVV10's. One-shot HSE06 is HSE06's energy and levels on r²SCAN+rVV10's orbitals, without self-consistency. There is no vibrational energy, substrate or electrode. The learned potential PET-MAD, with an electrostatic term of ours, relaxed 429 arrangements of a face on 1 cut of the crystal, with the inside held, and then 36 whole films. With its steps, r²SCAN+rVV10 relaxed 3 structures, and this is the lowest that keeps the phase. The others ended +0.05 and +0.08 eV from it. No larger cell was searched, and no other phase unless the film fell into it. Its cations were cut only as they can be in the face's smallest cell. Every atom was free, with no symmetry. The other functionals' values are single points on that structure and on its crystal's. By our own marks, a film keeps its phase if at most a twentieth of its middle layers' bonds break, as few are new, and as vectors they lie within 0.35 Å of the crystal's on average. A bond that moves by over 1.2 Å counts as broken.", "known_errors": ["We have no measured energy for this sort of ending.", "The crystals' ionisation energies in HSE06, one-shot or self-consistent, against 9 from photoemission on oxides and GaN: 7% off on average (our mark is 10%), and 3 are too large in size; the changes between them are 71% off (mark 50%), and 24 of 27 go the right way. This missed our marks.", "A search with twice the effort, from another seed, found a lower form, by over 0.02 J/m², in 3 of 34 films with an ending or moved ions that keep their phase. The largest gain was 0.09 J/m², or 8% of their mean surface energy.", "The records give the forms so found, but a film with no such start may have missed as much.", "In PBEsol, Quantum ESPRESSO's energies for each area differ from VASP's by 1.1% on average, in 82 of our bare films.", "On average over the 16 of our bare SnO2 films that had both, one-shot HSE06 differs from self-consistent HSE06 by 1.1% in the energy for each area, +0.05 eV (+0.6%) in the ionisation energy and +0.01 eV (+0.5%) in the gap."], "thickness_at_the_crystal's_density_nm": 1.34, "r²SCAN+rVV10_phase": "Of the 60 bonds that its middle has as cut, it has broken 0, and it has made 0 new. As vectors they lie 0.05 Å from the crystal's. The coordination there is 6.0. So it keeps its phase.", "energies": {"about": "The film's energy over that of its crystal and the gases, for the area of its two faces, so it's their mean. The cell takes up 4 HF and gives off 2 H2O, as free molecules at 0 K.", "surface_energy_J_per_m2": {"r²SCAN+rVV10": 0.693, "r²SCAN": 0.51, "PBEsol": 0.462, "LDA": 0.575, "one-shot HSE06": 0.481, "spread_as_percent_of_the_main_value": 33}, "the_compound's_usual_phase": "rutile (P4₂/mnm)", "the_film's_energy_over_that_phase's_crystal_and_the_gases_meV_per_cation": {"r²SCAN+rVV10": 232.4, "r²SCAN": 171.1, "PBEsol": 154.9, "LDA": 192.7, "one-shot HSE06": 161.2}, "coverage": "2.33 × (O replaced by 2 F) per nm²", "energy_of_the_change_from_the_bare_film_eV": {"for": "each (O replaced by 2 F)", "r²SCAN+rVV10": -2.207, "r²SCAN": -2.129, "PBEsol": -1.81, "LDA": -2.07, "one-shot HSE06": -1.971, "methods_agree_on_the_sign": "yes"}}, "r²SCAN+rVV10_stress": {"about": "The film's stress beyond its crystal's, as the mean of its two faces. It's positive where a face would shrink, and x is along the cell's first axis.", "surface_stress_N_per_m": {"xx": 1.42, "yy": 0.07, "xy": 0.0}}, "levels_eV": {"the_top's_vacuum_over_the_bottom's": {"r²SCAN+rVV10": 0.0, "r²SCAN": 0.0, "PBEsol": 0.0, "LDA": 0.0}, "about_the_edges": "Against the vacuum beside each face. The film's own edges are its last filled and first empty levels, wherever in the film they lie. The crystal's edges are those of the bulk, placed by the mean potential at the middle layers' cations, so they leave out surface states and confinement.", "the_film's_own_edges": {"r²SCAN+rVV10": {"top": {"ionisation_energy": 8.69, "electron_affinity": 7.05}, "bottom": {"ionisation_energy": 8.69, "electron_affinity": 7.05}, "gap": 1.64}, "one-shot HSE06": {"top": {"ionisation_energy": 9.57, "electron_affinity": 6.87}, "bottom": {"ionisation_energy": 9.57, "electron_affinity": 6.87}, "gap": 2.7}}, "the_crystal's_edges": {"r²SCAN+rVV10": {"top": {"ionisation_energy": 9.12, "electron_affinity": 7.34}, "bottom": {"ionisation_energy": 9.12, "electron_affinity": 7.34}, "gap": 1.78}, "one-shot HSE06": {"top": {"ionisation_energy": 9.99, "electron_affinity": 7.12}, "bottom": {"ionisation_energy": 9.99, "electron_affinity": 7.12}, "gap": 2.87}}, "change_in_the_crystal's_ionisation_energy_from_the_bare_film_as_the_faces'_mean": {"r²SCAN+rVV10": 0.8, "one-shot HSE06": 0.8, "methods_agree_on_the_sign": "yes"}}, "r²SCAN+rVV10_structure": {"about": "Coordinations are Hoppe's effective ones, with their weighted bond lengths. An anion's charge is Bader's, with its hydrogens'. A face's anions are those down to 1.2 Å under its outer layer of cations.", "space_group_within_0.05_A": "P2_1/m", "its_cut_leaves_two_like_faces": true, "the_crystal": {"coordination": 6.0, "bond_A": 2.061, "bader_charge_e": 2.61, "anions": ["8 O on 3 cations at 2.06 Å, -1.30 e"]}, "layers_of_cations_from_the_top": {"coordination": [5.6, 6.0, 6.0, 5.6], "bond_A": [2.048, 2.061, 2.061, 2.048], "bader_charge_e": [2.59, 2.6, 2.6, 2.59]}, "spacings_between_them_A": [3.375, 3.359, 3.375], "their_changes_from_the_crystal's_percent": [0.5, 0.0, 0.5], "each_face's_anions_and_any_foreign_ones_inside": {"top": ["1 F on 1 cation at 1.91 Å, -0.71 e", "1 F on 2 cations at 2.10 Å, -0.74 e", "1 O on 2 cations at 1.97 Å, -1.17 e", "4 O on 3 cations at 2.06 Å, -1.28 e"], "bottom": ["1 F on 1 cation at 1.91 Å, -0.71 e", "1 F on 2 cations at 2.10 Å, -0.74 e", "1 O on 2 cations at 1.97 Å, -1.17 e", "4 O on 3 cations at 2.06 Å, -1.28 e"]}, "cell_A": [[6.401, 0.0, 0.0], [0.0, 6.715, 0.0], [0.0, 0.0, 28.1]], "fractional_positions": {"F": "0.0027 0.5042 0.7510; 0.5026 0.0022 0.7271; 0.0024 0.4982 0.2729; 0.5021 0.9971 0.2490", "O": "0.0026 0.0015 0.7247; 0.2615 0.3096 0.6816; 0.7437 0.3096 0.6816; 0.2617 0.6941 0.6813; 0.7435 0.6941 0.6813; 0.5026 0.0020 0.6357; 0.0026 0.0019 0.6314; 0.0026 0.5007 0.6077; 0.5026 0.5004 0.6036; 0.7512 0.8060 0.5600; 0.2540 0.8060 0.5600; 0.7513 0.1954 0.5598; 0.2540 0.1954 0.5598; 0.5026 0.5010 0.5128; 0.0026 0.5009 0.5125; 0.5025 0.9997 0.4875; 0.0025 0.9997 0.4872; 0.2512 0.3053 0.4403; 0.7539 0.3053 0.4402; 0.2512 0.6946 0.4400; 0.7539 0.6946 0.4400; 0.0025 0.0003 0.3964; 0.5025 0.0000 0.3923; 0.5024 0.4987 0.3686; 0.0024 0.4987 0.3643; 0.2433 0.8066 0.3187; 0.7615 0.8066 0.3187; 0.7613 0.1911 0.3184; 0.2435 0.1911 0.3184; 0.5024 0.4990 0.2753", "Sn": "0.0026 0.5019 0.6831; 0.2444 0.0018 0.6812; 0.7608 0.0018 0.6812; 0.5026 0.5016 0.6740; 0.5026 0.0008 0.5618; 0.0026 0.0007 0.5597; 0.2496 0.5007 0.5588; 0.7556 0.5007 0.5588; 0.2555 0.9999 0.4412; 0.7495 0.9999 0.4412; 0.5025 0.4999 0.4403; 0.0025 0.4999 0.4382; 0.0024 0.9990 0.3260; 0.7442 0.4988 0.3188; 0.2606 0.4988 0.3188; 0.5024 0.9988 0.3169"}}, "run_times": ["a crystal's r²SCAN+rVV10 relaxation in VASP, with steps from PET-MAD (6 atoms): 398 s on 16 vCPUs (AMD EPYC).", "a search of the faces with the learned potential PET-MAD, 5 runs (24 to 50 atoms): 112 to 418 s each on 16 vCPUs (AMD EPYC, Intel Xeon).", "a film's r²SCAN+rVV10 relaxation in VASP, with steps from PET-MAD, 4 runs (24 to 50 atoms): 646 to 1,700 s each on 16 vCPUs (AMD EPYC, Intel Xeon).", "relaxations with the learned potential PET-MAD (50 atoms): 24 s on 8 vCPUs (AMD EPYC).", "a film's single points in VASP, in r²SCAN+rVV10, r²SCAN, PBEsol and the LDA, with Bader's charges by critic2, 2 runs (24 to 50 atoms): 675 to 2,623 s each on 16 vCPUs (AMD EPYC).", "a film's one-shot HSE06 single point in VASP, after one in r²SCAN+rVV10 (50 atoms): 1,944 s on 32 vCPUs (AMD EPYC).", "a crystal's single points in VASP, in r²SCAN+rVV10, r²SCAN, PBEsol and the LDA, with Bader's charges by critic2, 2 runs (6 to 12 atoms): 240 to 449 s each on 8 vCPUs (AMD EPYC).", "a crystal's one-shot HSE06 single point in VASP, after one in r²SCAN+rVV10, 3 runs (6 to 12 atoms): 343 to 900 s each on 16 vCPUs (AMD EPYC, Intel Xeon).", "a crystal's single points in VASP, in r²SCAN+rVV10, r²SCAN, PBEsol and the LDA, with Bader's charges by critic2 (6 atoms): 265 s on 16 vCPUs (Intel Xeon).", "a film's one-shot HSE06 single point in VASP, after one in r²SCAN+rVV10 (24 atoms): 1,050 s on 16 vCPUs (Intel Xeon).", "a molecule's r²SCAN+rVV10 relaxation in VASP, and its single points in the other functionals, 2 runs (2 to 3 atoms): 457 to 496 s each on 16 vCPUs (AMD EPYC)."]}